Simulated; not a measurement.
{"formula": "Ba2YMnTe5", "space_group": "Cmc2_1", "property": "magnetic ground state among collinear orders", "method": {"name": "r²SCAN+rVV10", "program": "dft", "known_error": "On metals of V to Ni other than oxides and halides in our tests, it told rightly whether a magnet has a net moment or is an antiferromagnet in 82 of 96, made strong magnets' net moments 14% too large on average, and gave moments to 13 of 22 that have no magnetic order. Its competing phases and elements may have used any of our builds. Put on one zero, their energies agreed within 0.13 meV per atom in nine of ten, but about one magnetic run in fifty ended in another state."}, "notes": ["The moments are spins alone, and a site's is that within a sphere whose radius is about 0.4 of its atom's shortest bond.", "A label such as Te1 counts that element's sites, in the structure's order.", "The values with spin–orbit coupling rest on a further run, with no atom moved and the spins started along c. All the others leave it out.", "The polarisation is averaged over about 0.1 eV.", "r²SCAN+rVV10 can give a metal moments that are too large, or that the real one lacks, and can choose the wrong order."], "caution": "Some of these results are doubtful; see the notes after them.", "values": {"magnetic_order": "ferromagnetic", "kind_of_order_is_decided_in_this_method": true, "net_moment_μB_per_formula_unit": 4.0, "magnetisation_T": 0.15, "site_moments_μB": {"Mn": 4.08, "Te1": -0.11, "Te2": -0.04, "Te4": -0.04, "Te5": -0.09}, "spin_polarisation_at_fermi_level_percent": 99, "whole_band_gap_of_the_insulating_spin_eV": 1.54, "with_spin_orbit": {"sizes_of_spin_moments_μB": {"Mn": 4.09}, "net_spin_moment_μB_per_formula_unit": 4.08}, "without_it_on_the_same_k_points": {"sizes_of_spin_moments_μB": {"Mn": 4.08}, "net_spin_moment_μB_per_formula_unit": 4.0}, "list_of_orders": [{"order": "parallel spins", "energy_meV_per_magnetic_atom": 0}, {"order": "spins opposed in none of the Mn–Mn pairs at 4.55 Å, none at 7.39 Å and all at 10.12 Å", "energy_meV_per_magnetic_atom": 7.6}, {"order": "spins opposed in none of the Mn–Mn pairs at 4.55 Å, 1/4 at 7.39 Å and all at 10.12 Å", "energy_meV_per_magnetic_atom": 18.8}, {"order": "spins opposed in none of the Mn–Mn pairs at 4.55 Å, half at 7.39 Å and none at 10.12 Å", "energy_meV_per_magnetic_atom": 26}, {"order": "spins opposed in all of the Mn–Mn pairs at 4.55 Å, all at 7.39 Å and half at 10.12 Å", "energy_meV_per_magnetic_atom": 48}]}, "structure": {"cell": {"a": 4.552, "b": 19.727, "c": 14.041}, "sites": [["Ba", "4a", 0, 0.1222, 0], ["Ba", "4a", 0, 0.1248, 0.3576], ["Y", "4a", 0, 0.1965, 0.6918], ["Mn", "4a", 0, 0.4412, 0.0926], ["Te", "4a", 0, 0.0345, 0.6892], ["Te", "4a", 0, 0.3048, 0.337], ["Te", "4a", 0, 0.3097, 0.0373], ["Te", "4a", 0, 0.3477, 0.6784], ["Te", "4a", 0, 0.5002, 0.9256]], "relaxed_in": "r²SCAN+rVV10", "starting_structure": "a calculated one from the Alexandria database"}, "ground_state": {"method": "r²SCAN+rVV10", "program": "dft", "energy_above_hull_meV_per_atom": 41}, "notes_on_the_results": {"notes": ["By their coarse meshes of k-points, the list's energies can be several meV off.", "This is the lowest state found from ten collinear starts. The list's distances and energies, per Mn, are from rougher runs with fewer k-points, on the structure relaxed from parallel spins. With the two compared states relaxed and with the full k-points, the best other state lies 8.9 meV per Mn higher. The list leaves out further states, from +29 up.", "It is a half-metal, with its gap in the minority spin."]}}